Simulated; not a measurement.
{"formula": "CaHfNi4Si4", "space_group": "P4/mmm", "property": "orbital make-up of the electronic states", "method": {"name": "r²SCAN, with Löwdin's projections of the states", "program": "our DFT code", "known_error": "In our tests on 61 crystals, our DFT code and VASP agreed within 0.05 eV on a centre and 1 point on a share nine times in ten, but another choice of orbitals often changes a share by 10 to 60% of itself, and typically moves a centre by 0.1 eV, or by 0.3 for an early metal's d and 0.7 for a metal's p."}, "notes": ["Our DFT code projects the states on free atoms' orbitals, made orthogonal by Löwdin's method, and our own script averages over energy, so counts and shares are approximate.", "A shell's centre is the mean energy of the middle 80% of its filled states, over all its element's atoms, and its marks are the means around their 10% and 90% points. Its count includes its share of the bonds, so a formally empty shell has one too.", "Energies are from the Fermi level, and states are counted down to −12 eV, or −17 for Hf 5d and Si 3p. A shell may have gaps between its marks, so its centre is a mean and needn't be a level. Weight in a distant band can pull a mark far out, and the centre too.", "Densities of states are of both spins, and are converged to about 5%, except beside narrow peaks and in dips. Those at the Fermi level are averaged over about 0.1 eV, so beside a steep edge they take in its tail.", "The rest of the states lies in shells that aren't named, such as most elements' outer s, or in no orbital, as between the atoms. Most metals' empty p shells aren't projected on, so their neighbours' counts and shares take in part of that weight.", "The empty d shell of Ca is projected on for the shares, and not for the counts.", "The d shell of Ca is wide enough to take in part of the neighbours' states, so its weight at the Fermi level can be too high.", "These states are calculated without spin–orbit coupling, which would split Hf 5d."], "values": {"filled_shells": {"Hf 5d": {"electrons_per_atom": 3.1, "centre_eV": -2.86, "lower_mark_eV": -7.8, "upper_mark_eV": -0.5}, "Ni 3d": {"electrons_per_atom": 8.9, "centre_eV": -2.54, "lower_mark_eV": -4.1, "upper_mark_eV": -1.0}, "Si 3p": {"electrons_per_atom": 3.2, "centre_eV": -3.9, "lower_mark_eV": -7.0, "upper_mark_eV": -1.1}}, "states_at_the_fermi_level_per_eV_per_atom": 0.51, "mean_states_per_eV_per_atom_in_ranges_from_the_fermi_level": {"−1.5 to 0 eV": 0.59, "−0.3 to 0 eV": 0.6, "0 to 0.3 eV": 0.5, "0 to 1.5 eV": 0.33}, "shares_at_the_fermi_level_percent": {"Ni 3d": 47, "Si 3p": 24, "Hf 5d": 11, "Ca 3d": 7, "the rest": 10}, "states_at_the_fermi_level_per_eV_per_atom_of_its_element": {"Ca 3d": 0.37, "Hf 5d": 0.58, "Ni 3d": 0.6, "Si 3p": 0.31}}, "structure": {"cell": {"a": 3.849, "c": 9.58}, "sites": [["Ca", "1a", 0, 0, 0], ["Hf", "1d", 0.5, 0.5, 0.5], ["Ni", "4i", 0, 0.5, 0.2584], ["Si", "2g", 0, 0, 0.3794], ["Si", "2h", 0.5, 0.5, 0.1322]], "relaxed_in": "r²SCAN", "starting_structure": "a calculated one, made by putting other elements into a structure from the Materials Project or the Crystallography Open Database and relaxing it with the learned potential PET-OMat"}, "ground_state": {"method": "r²SCAN", "program": "our DFT code", "energy_above_hull_meV_per_atom": 15, "magnetic_order": "none"}, "notes_on_the_results": {"notes": ["Within 1.5 eV of the Fermi level the density of states, per eV and atom and averaged over about 0.1 eV, is highest (0.87) at the lower end of that range. Within 1.5 eV of the Fermi level it is lowest (0.16) at +1.40 eV."]}, "run_times": {"this_property": ["Our DFT code, r²SCAN single point with density of states, 2 runs (10 atoms, 324 k-points, 2,023-point k-mesh for the density of states): 17 s each on 16 vCPUs (AMD EPYC).", "Of these, the runs added for the analysis of the shells (methods run: r²SCAN) used 4.5 vCPU-minutes.", "Of these, the runs added for the analysis of the Fermi level (methods run: r²SCAN) used 4.5 vCPU-minutes.", "A calculation may also rest on runs that weren't added for it."]}}